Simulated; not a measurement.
{"fragment": "Co(PF3)3", "formula": "CoP3F9", "face": "CoSi(100)", "about": "Part of a network of reactions for the thermal atomic layer deposition of CoSi on itself. The slab was cut from the crystal at rev-vdW-DF2's lattice (a = 4.419 Å), and is 7.5 Å thick, with its lowest 50% of atoms held and Co and Si outermost. In rev-vdW-DF2 it had the lowest surface energy, by only 1 to 3%, of 29 endings of 6 low-index faces that aren't polar, each in its smallest cell, at chemical potentials midway between those of the film's equilibria with its two neighbouring solids. In rev-vdW-DF2's tests of this slab with Cl, CO and an adatom, a finer k-mesh than the energies' moved an energy of adsorption by up to 0.008 eV (0.5%), a wider cell (where the site was the same) by 0.005 eV (0.3%), and more held layers by 0.01 eV (0.7%), where the percentages are of those energies' mean size. The clean slab has no moment in rev-vdW-DF2, but r²SCAN+rVV10 has a magnetic state that is 20 meV an atom lower, which isn't used.", "method": "Plane-wave PAW DFT. rev-vdW-DF2 made the structures and vibrations, from starts that learned potentials proposed, and r²SCAN+rVV10, optB88-vdW and RPBE are single points on those structures. optB88-vdW is close kin to rev-vdW-DF2, so their agreement shows little, and RPBE has no dispersion, so it binds large fragments too weakly. A star marks what is adsorbed. Each fragment is alone in its cell on a clean face, where a film that grows is crowded and rough. Energies are electronic, with no zero-point energy unless they say so. The slab is Co64Si64, with its lowest 64 atoms held, in a cell of 1.56 nm² by 25 Å, with a dipole correction. Its k-mesh is 2×2 shifted for structures and 2×2 shifted for energies, which are extrapolated from a Gaussian smearing of 0.2 eV. Each energy had a search for lower electronic states. rev-vdW-DF2's also tested for a magnet, and the other methods have spin only where it found one. Free molecules and solids were relaxed in rev-vdW-DF2 too, in cells and meshes of their own, and each method has one cutoff for them and the slab. Atoms count as bonded within 1.22 times the sum of their covalent radii plus 0.1 Å, and hollows of different stacking aren't told apart. Wavenumbers are with the slab held still, so by the reduced mass the stretch of a bond to one of its atoms is too low, by up to about half where that atom is much the lighter.", "search": "The learned potential PET-MAD relaxed 112 starts, which were made by docking it at random sites. It then tried 96 changes to the lowest. Another learned potential relaxed 144 more starts. DFT relaxed 4 of the proposed structures.", "known_errors": ["Against 9 binding energies of H, O and small molecules on Ru, Rh and Ir, derived from measurements, the mean absolute error was 0.33 eV (29% of the mean size) in rev-vdW-DF2, 0.49 (43%) in r²SCAN+rVV10, 0.33 (29%) in optB88-vdW and 0.29 (25%) in RPBE. In rev-vdW-DF2, all of them were too strong. RPBE's error is mostly that of NH₃ and two alkanes, which it binds too weakly or not at all. In rev-vdW-DF2, 7 differences between them of over 0.2 eV (0.61 on average) were 25% off, and 100% had the right sign. So rev-vdW-DF2 missed our pass mark (0.2 eV and 25%, with differences under 50% off and 85% right in sign). Trends between faces are barely tested. No measured case had a halogen, a precursor or a large ligand, or was on Mo or a compound.", "In all 26 whole reactions that were checked against tabulated enthalpies (of metal halides, carbonyls and RuO₄), all four methods put the way from the gaseous precursor to the film too far uphill, by a mean 1.6 to 1.9 eV a molecule (47% to 57% of the mean size). Their spread doesn't show this error, and how it's shared among the steps is unknown.", "A random 75 early fragments were searched again, about three times as hard and from another seed. In rev-vdW-DF2 that found a state over 0.1 eV lower (3% of a mean formation energy) in 6 of them, by at most 0.8 eV. The larger ones among them had had about 50 to 65 starts on PET-MAD, where later ones have 112."], "first_starts_that_became_something_else_on_PET-MAD": {"Co(PF3)2* + PF3*": 37, "Co(PF2)(PF3)2* + F*": 34, "Co(PF2)2(PF3)* + 2 F*": 10, "Co(PF2)(PF3)* + PF3* + F*": 6, "others": 9}, "formation_energy_eV": {"reaction": "Co(solid) + 9 HF(g) + 3 PH3(g) → Co(PF3)3* + 9 H2(g)", "rev-vdW-DF2": -7.5, "r²SCAN+rVV10": -8.31, "optB88-vdW": -7.96, "RPBE": -4.38, "range": "3.93 eV, 56% of their mean size (0.81 eV without RPBE)", "signs": "agree"}, "in_rev-vdW-DF2": {"bonded": "Co to 3 Co and 1 Si; P to 1 Co (×2)", "bonds_to_the_slab_Å": {"Co1–Si(s)": [2.08], "Co1–Co(s)": [2.65, 2.75, 2.76], "P7–Co(s)": [2.1], "P11–Co(s)": [2.12]}, "own_bonds_Å": {"Co1–P3": 2.05, "F2–P3": 1.58, "P3–F4": 1.58, "P3–F5": 1.58, "Co1–P7": 2.58, "F6–P7": 1.6, "P7–F8": 1.59, "P7–F9": 1.61, "Co1–P11": 2.38, "F10–P11": 1.61, "P11–F12": 1.62, "P11–F13": 1.59}, "bader_charge_e": -0.66, "bader_charges_e": {"Co1": -0.18, "F2": -0.78, "P3": 2.36, "F4": -0.8, "F5": -0.8, "F6": -0.81, "P7": 2.18, "F8": -0.8, "F9": -0.79, "F10": -0.81, "P11": 2.15, "F12": -0.79, "F13": -0.79}, "work_function_eV": {"clean": 4.79, "with_it": 5.38}, "d_band_centre_of_the_bonded_atoms_when_clean_eV": -1.15, "largest_move_of_a_slab_atom_Å": 0.23, "wavenumbers_cm-1": "42 44 51 59 66 76 79 88 100 118 119 148 164 195 197 199 202 209 227 286 306 315 331 350 366 380 388 485 488 500 695 719 729 750 780 784 809 818 841", "structure_Å": "Co1 0.00 0.00 1.65; F2 -1.00 -1.06 4.48; P3 -1.12 -1.16 2.91; F4 -1.04 -2.74 2.79; F5 -2.70 -1.07 2.81; F6 3.68 -1.69 2.38; P7 2.14 -1.36 2.12; F8 1.63 -2.24 3.34; F9 2.25 0.07 2.87; F10 -1.48 3.58 2.32; P11 -1.18 2.00 2.13; F12 0.23 2.15 2.92; F13 -2.14 1.59 3.33; Co(s) 0.89 0.83 -0.83; Si(s) -0.71 -0.82 -0.12; Co(s) 1.59 -1.65 0.12; Co(s) -1.54 1.50 0.10"}, "doubts": ["Some of these results are doubtful; see the notes after them."], "notes_on_the_results": {"doubts": ["In DFT 3 of its 4 starts didn't stay whole, and the lowest of those became Co(PF3)* + 2 PF3*, so this minimum may be a high and short-lived one, whose energy is no guide to how strongly the face binds it."]}, "run_times": ["a search for a fragment's poses with the learned potential PET-MAD (141 atoms): 2,118 s on 16 vCPUs (Intel Xeon).", "relaxations with a learned potential, and not DFT (141 atoms): 29 s on one shared H100.", "rev-vdW-DF2 relaxation of a slab, 5 runs (128 to 141 atoms): 64 to 3,192 s each on 16 vCPUs (AMD EPYC, Intel Xeon).", "rev-vdW-DF2 single point on a slab, with a search for lower electronic states, 3 runs (128 to 141 atoms): 55 to 2,248 s each on 16 vCPUs (AMD EPYC).", "r²SCAN+rVV10 single point on a slab, with a search for lower electronic states, 2 runs (128 to 141 atoms): 196 to 294 s each on 16 vCPUs (AMD EPYC).", "optB88-vdW single point on a slab, with a search for lower electronic states, 2 runs (128 to 141 atoms): 61 to 63 s each on 16 vCPUs (AMD EPYC).", "RPBE single point on a slab, with a search for lower electronic states, 2 runs (128 to 141 atoms): 44 s each on 16 vCPUs (AMD EPYC).", "rev-vdW-DF2 force constants of an adsorbate by finite differences in the DFT code, 3 runs (141 atoms): 629 to 1,019 s each on 16 vCPUs (AMD EPYC, Intel Xeon)."]}